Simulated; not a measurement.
{"formula": "AuZn2", "space_group": "Pnma", "property": "optical response and colour of a metal", "method": {"name": "r²SCAN", "program": "dft", "known_error": "In our tests on 21 metals, its reflectance near 633 nm missed the measured one by 4 percentage points in the median, but by 19 to 28 in copper, TiN and AuAl₂, and in an earlier test by 38 in VN."}, "notes": ["The spectrum is that of independent particles, without local fields or spin–orbit coupling. The free electrons' damping isn't calculated, but taken as 0.1 eV. The transitions between bands are smeared by 0.1 eV, and their lifetimes, which would smooth peaks and dips, are left out.", "A reflectance is a flat surface's at normal incidence, and the colour is that of its mirror reflection in daylight. They and ε are means over polarisations. The film is free-standing and has that mean ε, and the sunlight is AM1.5G. The sphere is far smaller than the wavelength, and a value for a range is a mean over photon energy. The dip is the lowest clear local minimum from 390 to 750 nm, and its place is only rough.", "r²SCAN puts the filled d bands of Au too high, so any transitions from them begin too low, in a true metal by some tenths of an eV.", "The lowest plasmon is taken as the first energy at which ε₁ rises through zero with an ε₂ under 2, or under 5 if that zero is sharp. The strongest peak of energy loss can lie far higher. Over 8 eV ε₁ often grazes zero, so the plasmon can be many eV wide, and another zero could have counted. Its energy hasn't been tested against measurement."], "structure": {"cell": {"a": 5.23, "b": 4.254, "c": 8.344}, "sites": [["Au", "4c", 0.2169, 0.25, 0.1537], ["Zn", "4c", 0.1085, 0.25, 0.8273], ["Zn", "4c", 0.1779, 0.25, 0.4771]], "relaxed_in": "r²SCAN", "starting_structure": "a calculated one from the Alexandria database"}, "values": {"unscreened_plasma_energy_of_free_electrons_eV": 7.78, "least_unscreened_plasma_energy_over_polarisations_eV": 6.79, "polarisation_of_plasmon_and_onset": "along b", "lowest_plasmon_eV": 12.34, "interband_onset_eV": null, "reflectance_percent": {"450 nm": 62, "550 nm": 58, "633 nm": 72, "650 nm": 73}, "permittivity_at_633_nm": {"ε1": -14, "ε2": 15}, "dip_in_reflectance": {"wavelength_nm": 540, "reflectance_percent": 58}, "interband_ε2": {"0.5 eV": 112, "0.75 eV": 48, "1 eV": 22, "1.25 eV": 14, "1.5 eV": 11, "2 eV": 13, "3 eV": 15, "5 eV": 3.8}, "plasmonic_quality_−ε1/ε2_at_633_nm": 0.9, "colour_CIELAB": {"L*": 82, "a*": 7, "b*": -1, "C*": 7}, "sunlight_absorbed_by_an_opaque_piece_percent": 23, "daylight_through_a_10_nm_film_percent": 27, "width_of_hyperbolic_range_eV": 0.0, "absorption_of_a_small_sphere_in_water_um2_per_um3": {"400 to 700 nm": 15, "700 to 1350 nm": 2.5}, "mean_interband_ε2_from_800_to_2500_nm": 35}, "ground_state": {"method": "r²SCAN", "program": "dft", "energy_above_hull_meV_per_atom": 0, "magnetic_order": "none"}, "notes_on_the_results": {"notes": ["The free electrons' plasma energy is 7.78 eV (6.8 along a, 8.6 along b and 7.8 along c). The plasmon is given for light polarised along b, where the crystal conducts best. That polarisation's ε₁ first rises through zero at 7.31 eV, but with an ε₂ of 2.4 that is too damped to count as a plasmon. With such a loss a zero counts only if its width is under a fifth of its energy, and this one's width is 4.95 eV. The lowest zero that is sharp, or has little loss, is the plasmon at 12.34 eV.", "Up to 8 eV, the mean ε₂ of the transitions between bands has a local peak of 17 at 2.6 eV. For light polarised along b, the ε₂ of the transitions between bands is already over 1 at 0.3 eV, the lowest energy that is looked at, so no onset is given. A clear window, in which it stays under 1 just above the plasmon, is looked for only where the plasmon lies under 5 eV.", "At 633 nm, depending on the polarisation, it reflects 72% along a, 75% along b and 68% along c, a contrast of 7 points.", "The absorption of a small sphere of it in water has no strong, clear peak between 0.5 and 5 eV, but rises to 137 μm² per μm³ by 5 eV. The sphere's plasmon needs ε₁ near −3.5 and a small ε₂.", "From 7.31 eV to 8 eV, the highest that is looked at, ε₁ is negative for one polarisation and positive for another, and that is the widest of several such stretches. But to count as hyperbolic it has to be larger in size than ε₂ in both, and no such range is 0.05 eV wide. Within that stretch it comes nearest at 7.94 eV, where ε is −0.25 + 2.8i along a, 0.26 + 2.9i along b and −0.07 + 3.1i along c."]}, "run_times": {"this_property": ["r²SCAN single point with independent-particle optics (12 atoms, 320 k-points, 160-point k-mesh for the optics, 145 bands, k·p interpolation between the k-points): 2.9 min on 4 vCPUs (Intel Xeon)."]}}